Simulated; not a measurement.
{"formula": "Ba3CaIr2O9", "space_group": "C2/c", "property": "vacancy", "of": {"defect": "Ir vacancy", "charge": 0}, "method": {"name": "r²SCAN supercell, relaxed in a fixed cell", "program": "dft", "known_error": "In 25 pure metals the vacancy's energy was 0.3 eV from the measured one on average and up to 1.1 eV off; no alloy or metallic compound was checked, and of magnetic compounds only two oxides, whose O vacancies were 0.3 and 0.9 eV too high."}, "notes": ["It is in an antiferromagnetic supercell of 120 atoms that repeats every 11.8 Å.", "In the compound the chemical potential of Ir is at most its element's, and wherever it is lower, the vacancy costs less by as much.", "The values leave out spin–orbit coupling.", "The remaining notes are on the crystal's structure and ground state.", "The crystal's structure is within 0.1 Å of space group P6_3/mmc.", "Without a U, r²SCAN can turn an insulating oxide or halide with moments into a metal.", "The magnetic orders were compared without spin–orbit coupling, which is strong on Ir, and can change which is lowest.", "r²SCAN can give a metal moments that are too large, or that the real one lacks, and can choose the wrong order."], "caution": "The crystal's structure or ground state is in some doubt; see the notes after the results.", "structure": {"cell": {"a": 5.895, "b": 10.217, "c": 14.572, "beta": 90.3}, "sites": [["Ba", "4e", 0, -0.0001, 0.25], ["Ba", "8f", 0.001, 0.3333, 0.5863], ["Ca", "4a", 0, 0, 0], ["Ir", "8f", 0.0022, 0.3332, 0.1638], ["O", "4e", 0, 0.4886, 0.25], ["O", "8f", 0.0041, 0.1795, 0.0882], ["O", "8f", 0.2268, 0.4103, 0.4131], ["O", "8f", 0.2334, 0.2554, 0.2515], ["O", "8f", 0.2354, 0.4104, 0.09]], "relaxed_in": "r²SCAN", "starting_structure": "a calculated one from the Materials Project"}, "values": {"formation_energy_with_its_atom_put_in_its_element_eV": 5.48, "the_same_with_no_atom_moved_eV": 8.21, "element_as": "fcc Ir (space group Fm-3m)", "change_of_net_moment_muB": 0.7}, "ground_state": {"method": "r²SCAN", "program": "dft", "energy_above_hull_meV_per_atom": 8, "magnetic_order": "antiferromagnetic"}, "notes_on_the_results": {"notes": ["A magnetic order or a slight distortion makes its Ir atoms unlike, and this is the cheapest that was calculated.", "Relaxing moves the nearest atoms: 6 O by between 0.06 Å inwards and 0.30 Å outwards. That counts only the distance from the site, and the whole move is up to 0.75 Å. The distances that shorten by 0.4 Å or more, to under 3.6 Å, are 3 Ba–O from 2.94 to 2.52 Å, 1 O–O from 2.72 to 1.47 Å and 1 O–O from 4.12 to 3.60 Å.", "A learned potential (PET-OMat) gave DFT its first guesses. It also pushed the atoms around this vacancy to look for other minima, and the lowest that it reached in that way led DFT to the form that counts. Such a search can miss a still lower one. Also relaxed: another Ir from a pushed guess, 0.05 eV higher (its largest move is O's 0.76 Å and its shortest new contact is O–O at 1.46 Å); Ir from its first guess, 0.49 eV higher (its largest move is Ba's 0.61 Å); another Ir from its first guess, 0.49 eV higher (its largest move is Ba's 0.60 Å). Part of that comparison is only on the relaxation's coarser k-points.", "The remaining notes are on the crystal's structure and ground state.", "Another structure of this formula, one from the Materials Project in space group P-3m1, lies 5 meV per atom below the crystal.", "In its magnetic order, a distortion strains the crystal by up to 0.5% and shifts atoms by up to 0.06 Å, which is averaged out in the structure that is given.", "Spin–orbit coupling takes the ground state's density of states at the Fermi level from 0.22 to 0.52 per eV per atom. So large a change may come from a sharp peak, and is then unreliable.", "By the formula's charges, its Ir has four 5d electrons, and in an octahedron spin–orbit coupling usually leaves such an ion with no moment (J = 0). So the real crystal may well have no moments on Ir, and no order of them. In our tests K₂OsBr₆ and Ba₂YIrO₆ kept their moments even with the coupling, though both are really non-magnetic (Warzanowski et al., doi:10.1103/PhysRevB.108.125120, 2023; and Hammerath et al., arXiv:1707.06027, 2017)."]}, "run_times": {"this_property": ["Choice of a supercell: 2 s on 16 vCPUs (AMD EPYC).", "The learned potential PET-OMat, relaxations of a supercell with a vacancy (119 atoms, 2 defect positions): 3.0 min on 16 vCPUs (AMD EPYC).", "r²SCAN relaxation in a fixed cell, 7 runs (12 k-points, spin-polarised): from 5.0 min (120 atoms, 6 steps) to 11 min (119 atoms, 13 steps) on 16 vCPUs (AMD EPYC), summing to 59 min.", "r²SCAN single point, 5 runs (spin-polarised): from 42 s (60 atoms, 24 k-points) to 4.5 min (119 atoms, 12 k-points) on 16 vCPUs (AMD EPYC), summing to 17 min.", "r²SCAN single point, 2 runs (119 atoms, 90 k-points, spin-polarised): 9.4 to 14 min each on 32 vCPUs.", "Together these used 34 vCPU-hours.", "Its runs, timed or not, include those on the perfect crystal, but not any shared ones behind its element's energy."]}}